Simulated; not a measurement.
{"formula": "LiTa3O8", "space_group": "Pmma", "property": "Bader charges", "method": {"name": "r²SCAN, with Bader's analysis of the density", "program": "our DFT code", "known_error": "In our tests on over 100 crystals, our DFT code's and VASP's mean charges of an element differed by 0.01 e in the median, and by about 0.3 e at most, in perchlorates, where our DFT code's match a calculation with all the electrons."}, "notes": ["Sites are numbered by element in the order of the structure's list, and are given only where an element's atoms differ by 0.05 e or more.", "A Bader charge is not an oxidation state: in a salt it's usually smaller, and in an alloy it also counts how the atoms share the space.", "Our own script averages the atoms' charges, and gives any maximum of the density on a bond between two like atoms of a non-metal or metalloid to those atoms.", "The values leave out spin–orbit coupling.", "The remaining notes are on the crystal's structure and ground state.", "The gap in r²SCAN is typically 20 to 30% too narrow, by our tests."], "caution": "The crystal's structure or ground state is in some doubt; see the notes after the results.", "values": {"mean_charges_e": {"Li": 0.91, "Ta": 3.07, "O": -1.26}, "charges_of_unlike_sites_e": {"O1": -1.24, "O2": -1.33, "O3": -1.2, "O4": -1.28, "O5": -1.23, "O6": -1.28, "O7": -1.2, "O8": -1.26, "O9": -1.35, "O10": -1.28}, "mean_basin_volumes_Å3": {"Li": 3.6, "Ta": 9.1, "O": 14.5}}, "structure": {"cell": {"a": 16.938, "b": 3.885, "c": 8.965}, "sites": [["Li", "4i", 0.1359, 0, 0.154], ["Ta", "2f", 0.25, 0.5, 0.0427], ["Ta", "2f", 0.25, 0.5, 0.6792], ["Ta", "4j", 0.0588, 0.5, 0.813], ["Ta", "4j", 0.1308, 0.5, 0.3972], ["O", "2b", 0, 0.5, 0], ["O", "2e", 0.25, 0, 0.0612], ["O", "2e", 0.25, 0, 0.6817], ["O", "2f", 0.25, 0.5, 0.4486], ["O", "4i", 0.0649, 0, 0.8272], ["O", "4i", 0.1343, 0, 0.3731], ["O", "4j", 0.0227, 0.5, 0.3328], ["O", "4j", 0.1304, 0.5, 0.6128], ["O", "4j", 0.1605, 0.5, 0.1758], ["O", "4j", 0.1768, 0.5, 0.8676]], "relaxed_in": "r²SCAN", "starting_structure": "a calculated one from the Materials Project"}, "ground_state": {"method": "r²SCAN", "program": "our DFT code", "energy_above_hull_meV_per_atom": 33, "magnetic_order": "none"}, "notes_on_the_results": {"notes": ["The remaining notes are on the crystal's structure and ground state.", "The crystal's relaxation moved far from the starting structure.", "The crystal lies 33 meV per atom above another structure of this formula, one from the Materials Project in space group C2/c."]}, "run_times": {"this_property": ["Our DFT code, r²SCAN single point with Bader charges (48 atoms, 80 k-points): 27 s on 16 vCPUs (AMD EPYC)."]}}